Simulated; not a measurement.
{"formula": "ScZr2", "space_group": "Cmcm", "property": "electron–phonon coupling and superconductivity", "method": {"name": "Harmonic phonons and their coupling to the electrons by linear response in r²SCAN, without spin–orbit coupling, and then the isotropic Eliashberg equations, with an assumed μ* of 0.13, the conventional value (arXiv:cond-mat/9604124), which we take at the phonons' root mean square energy", "program": "dft", "known_error": "In our tests on 39 superconductors it gave 0.3 to 5.5 times the measured transition temperature, and typically 1.3 times, on 20 its λ was typically 1.5 times the value inferred from experiment, and a few metals that hardly superconduct, or don't, got transitions of up to 12 K."}, "notes": ["The mesh of phonons stands for a supercell 11 Å wide. The electrons' smearing of 0.4 eV, with which the phonons were calculated, can hide a weak charge-density wave. For the sums over the Fermi surface, the phonons and their coupling were interpolated onto a much denser mesh.", "Our own script gets the gap at 0 K, which is Δ and not 2Δ, from the isotropic transition by Mitrović's fit, the coherence length from that gap, and the penetration depth from λ and the plasma energy, as means over directions for a crystal without defects."], "caution": "Some of these results are doubtful; see the notes after them.", "structure": {"cell": {"a": 9.845, "b": 5.637, "c": 5.123}, "sites": [["Sc", "4c", 0, 0.1702, 0.25], ["Zr", "8g", 0.1685, 0.6657, 0.25]], "relaxed_in": "r²SCAN", "starting_structure": "a calculated one from the Open Quantum Materials Database"}, "values": {"electron_phonon_coupling_lambda": 0.43, "lambda_by_the_element_that_moves": {"Sc": 0.12, "Zr": 0.3}, "three_lowest_branches_share_of_lambda_percent": 19, "most_strongly_coupled_share_of_the_zone_that_gives_half_of_lambda_percent": 41, "superconducting_temperature_K": 0.48, "superconducting_temperature_at_other_mu_star_K": {"0.10": 1.0, "0.16": 0.18}, "superconducting_temperature_anisotropic_K": 0.51, "superconducting_temperature_by_mcmillans_formula_K": 0.54, "superconducting_temperature_by_allen_and_dynes_formula_K": 0.55, "superconducting_gap_meV": 0.073, "london_penetration_depth_nm": 76, "coherence_length_nm": 660, "sommerfeld_coefficient_with_phonon_enhancement_mJ_per_K2_per_mol_of_formula_units": 8.1, "states_of_both_spins_at_fermi_level_per_eV_per_atom": 0.8, "plasma_energy_eV": 3.1, "root_mean_square_fermi_speed_1e6_m_per_s": 0.33, "coupling_weighted_logarithmic_mean_phonon_energy_meV": 16, "coupling_weighted_root_mean_square_phonon_energy_meV": 18, "lambda_times_mean_square_phonon_energy_meV2": 140, "phonon_energy_below_which_half_of_lambda_lies_meV": 17, "highest_phonon_energy_meV": 28}, "ground_state": {"method": "r²SCAN", "program": "dft", "energy_above_hull_meV_per_atom": 8, "magnetic_order": "none"}, "notes_on_the_results": {"notes": ["The anisotropic transition temperature is from equations that let the gap vary over the Fermi surface, and follow the density of states away from the Fermi level. At a quarter of that temperature, the middle 90% of the states at the Fermi level have gaps of 0.053 to 0.090 meV, a spread of 49% of their mean. With a transition under 1 K, that spread is unsure, and isn't among the values.", "With an eighth of the points on the mesh for the Fermi surface, λ comes out within 1%, and the transition within 0.1 K. The full mesh's density of states is within 3% of the converged one. The phonons' own mesh wasn't refined. At q = (0.5, 0.5, 0) and q = (0.5, 0.5, 0.5) in the reciprocal axes of the cell that is given, where a distortion would double the primitive cell, the phonons are merely interpolated, so an instability there could be missed."]}, "run_times": {"this_property": ["r²SCAN single point, 2 runs (6 atoms): 5 s (72 k-points) and 19 s (640 k-points) on 4 vCPUs (Intel Xeon).", "r²SCAN relaxation (6 atoms, 256 k-points, 2 steps): 12 s on 4 vCPUs (Intel Xeon).", "r²SCAN DFPT electron–phonon coupling with its ground state, Boltzmann resistivity and Eliashberg equations (6 atoms, 216 k-points, 8-point q-mesh, 4,096-point fine k- and q-mesh): 39 min on 16 vCPUs (Intel Xeon).", "Together these used 10 vCPU-hours."]}}